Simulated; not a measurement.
{"material": "amorphous SiO₂/largely crystalline HfO₂ with an oxide layer of 75% P and 25% Dy", "family": "dipole layers between amorphous silica and largely crystalline hafnia", "design": {"dopant": "Dy", "codopant": "P", "share": 75}, "added_cations_1e14_per_cm2": {"Dy": 1.81, "P": 5.44}, "method": "Learned potentials made this structure. NEP89 quenched the two films, and PET-MAD relaxed them, and then, with every mass set to 25 u, melted the middle of the stack at 5000 K, held it at 3200 K for 4.5 ps, cooled it to 1400 K in 9 ps and then to 100 K, and relaxed it. r²SCAN in our DFT code at 500 eV (PAW, Γ point, dipole correction) then relaxed it for up to 12 steps, towards 0.12 eV/Å. Atoms tagged 0 stayed where the potentials put them, and those tagged 2 moved as one body. The undoped stacks' and crystalline oxides' values were calculated beforehand in our DFT code, with the same PAW files. A threshold shift is the vacuum step of a blank, which is the same stack with a layer of HfO₂, less this stack's. The learned potential is poor for open 4f shells, so it melted Y in place of Dy, and only the DFT relaxation tells the two apart. There Dy is trivalent, with its 4f electrons held in the core, so their levels are left out of the gap. In trials with P alone, no chain of bonds joined the silica to the hafnia in 3 of 16 cells. The shift of such a cell is that of two separate faces with the oxide between them, and not of a bonded gate stack.", "check_against_measurements": "This method missed its check: for six elements, differences between mean shifts were 0.32 V off, where 0.25 was allowed and predicting no change gives 0.44. That supports a large change's direction, and not its size. The other quantities are unchecked. Measured with Dy alone, in other stacks: about −0.25 V from a 1 nm cap, of which an unknown share reached the interface (Van Elshocht et al., Journal of Vacuum Science and Technology B 27, 209, 2009). No measured shift was compared for P.", "limits": "There is no silicon channel, gate metal or fixed charge, and the layer was put at the interface by hand. The potentials have no explicit long-range electrostatics. PET-MAD's energies favour large dipoles more than r²SCAN's do, so it probably exaggerates differences between layers. The slab's free faces can set its gap. The melt's height is fixed by an assumed volume for each oxide, which the added thickness mostly repeats.", "note": "This is one small glass. Its step scatters from glass to glass by 0.6 to 1.2 V, depending on the layer, so only the mean of many is a prediction. A state's shares are as our DFT code divides it among the atoms, and another division would give other shares.", "caution": "Some of these results are doubtful; see the notes after them.", "zero_of_the_shifts": "The blank only adds HfO₂ to HfO₂, which should shift nothing, yet its vacuum step lies 0.26 ± 0.05 V from that of the stack with no layer, for an unknown cause. So the zero of these shifts is unsure by about that much, and those from the blank were mostly more negative than the measured ones.", "threshold_shift_of_all_cells_V": {"mean": -0.463, "standard_error": 0.103, "cells": 126, "mean_from_the_stack_with_no_layer": -0.189}, "r2SCAN": {"vacuum_step_hafnia_less_silica_eV": -0.901, "slab_gap_eV": 4.188, "highest_filled_state_shares": {"Si": 0.0, "O": 0.94, "Hf": 0.01, "P": 0.04, "Dy": 0.0}, "lowest_empty_state_shares": {"Si": 0.0, "O": 0.4, "Hf": 0.6, "P": 0.0, "Dy": 0.0}, "threshold_shift_V": -0.491, "largest_force_left_eV_per_angstrom": 0.091, "dopants": {"Dy": {"effective_coordination_number": 4.59, "oxygen_bond_angstrom": 2.216, "share_of_its_oxygens_on_Si": 0.4, "share_of_its_oxygens_on_Hf": 0.0}, "P": {"effective_coordination_number": 3.85, "oxygen_bond_angstrom": 1.536, "share_of_its_oxygens_on_Si": 0.0, "share_of_its_oxygens_on_Hf": 0.52}}, "Si_O_Si_bridges": 48, "oxygens_on_one_Si": 1, "O_O_bonds": 0}, "structure_from_the_learned_potentials": {"cell_angstrom": [10.5, 10.5, 30.0], "elements": "Si O O O O O O O O O Si Si O Si O O O O O Si O O Si Si Si O O Si O O O O O Si Si Si Si O O O Si O Si O O Si O Si O O O O O O O Si Si O O Si O Si Si O O Si O O O O O Si Hf Hf O Hf Hf O O O Hf O Hf O O O O O O O O O O O Hf Hf O O O O O O O O O O O Hf O O O Hf O Hf Hf O Hf O O Hf O Hf Hf O O Hf O O Hf O O Hf Hf O Hf O O O Hf O Hf O O Hf O O O O O O P O O Dy O O O P O P Dy P O P O O O O O P", "tags": "01001000000011111010000110011010001111010101011010101011001001100001111011121212221222222221112211222112122112121211121212221112211121211112122111111111111111111111111111", "positions_angstrom": [[1.001, 0.464, 6.217], [0.834, 9.349, 9.963], [0.733, 9.462, 5.591], [10.414, 1.648, 5.876], [2.746, 9.104, 11.87], [9.079, 9.995, 8.555], [3.467, 5.588, 7.43], [7.79, 6.24, 5.229], [2.524, 7.428, 5.604], [0.857, 7.606, 7.542], [3.625, 1.691, 6.681], [9.263, 5.832, 5.812], [7.156, 0.682, 11.912], [4.239, 9.649, 11.589], [5.95, 2.706, 12.487], [9.194, 1.888, 12.411], [7.1, 6.471, 11.642], [1.061, 4.887, 7.779], [0.395, 10.483, 12.258], [0.24, 6.236, 8.172], [2.949, 3.075, 7.168], [9.174, 3.035, 7.909], [0.988, 7.881, 5.94], [8.124, 5.232, 11.294], [2.241, 3.811, 11.194], [4.939, 6.402, 5.281], [7.831, 2.153, 5.851], [0.035, 1.513, 11.586], [0.301, 6.451, 9.745], [4.55, 7.909, 7.362], [4.892, 1.901, 10.126], [6.599, 3.22, 7.909], [0.977, 0.293, 7.823], [2.572, 4.368, 8.042], [7.534, 2.296, 11.794], [0.044, 10.445, 9.066], [0.466, 6.281, 11.335], [7.496, 8.857, 10.389], [10.41, 6.859, 5.22], [5.369, 8.525, 11.983], [3.802, 6.824, 6.396], [7.742, 2.41, 10.162], [9.294, 2.764, 6.285], [8.07, 4.831, 9.701], [5.089, 1.95, 6.013], [6.389, 7.766, 10.956], [2.631, 3.989, 9.619], [7.906, 3.385, 8.886], [1.125, 2.688, 11.6], [3.947, 0.714, 7.915], [4.271, 0.603, 12.289], [9.305, 6.053, 7.436], [10.313, 1.225, 10.019], [6.349, 5.993, 7.391], [1.686, 5.266, 11.688], [4.655, 2.082, 11.745], [7.565, 9.588, 8.885], [6.233, 4.165, 5.454], [0.615, 7.754, 12.018], [6.339, 5.727, 5.785], [6.504, 0.295, 8.659], [4.974, 0.602, 9.152], [1.187, 9.187, 11.528], [2.498, 0.951, 5.77], [7.126, 8.416, 7.866], [6.422, 2.822, 6.322], [9.533, 4.225, 5.56], [9.573, 5.69, 11.827], [5.606, 7.171, 9.668], [3.554, 3.262, 11.941], [4.446, 9.825, 9.99], [5.906, 7.376, 8.097], [1.658, 2.956, 20.704], [0.501, 0.176, 19.588], [2.044, 9.407, 15.606], [8.825, 7.027, 24.352], [5.56, 3.006, 20.562], [1.822, 8.282, 22.767], [3.667, 9.277, 21.114], [1.825, 0.307, 22.962], [3.574, 9.694, 23.251], [5.324, 8.282, 22.769], [8.848, 3.273, 20.579], [0.078, 5.878, 24.775], [3.574, 3.071, 24.722], [8.825, 5.555, 22.966], [0.074, 8.317, 24.724], [5.323, 3.031, 22.766], [7.07, 3.07, 24.721], [7.074, 8.32, 24.727], [3.576, 0.631, 24.776], [0.07, 7.031, 21.074], [3.561, 3.901, 21.036], [10.454, 8.689, 17.141], [3.575, 4.442, 23.251], [0.074, 9.692, 23.254], [9.121, 4.183, 18.903], [2.25, 1.083, 20.102], [0.075, 3.069, 24.72], [7.074, 0.63, 24.78], [1.825, 3.032, 22.766], [5.361, 9.162, 18.997], [0.148, 4.248, 21.158], [3.575, 5.88, 24.778], [7.028, 2.93, 15.721], [8.824, 8.282, 22.769], [5.326, 0.306, 22.962], [1.172, 7.565, 15.712], [1.941, 3.798, 18.908], [5.323, 5.556, 22.962], [3.924, 6.712, 20.35], [7.074, 9.692, 23.256], [5.056, 1.153, 19.683], [1.826, 7.027, 24.349], [3.61, 10.263, 19.293], [7.147, 6.962, 20.641], [5.494, 7.978, 20.706], [8.824, 0.306, 22.966], [8.22, 7.748, 16.489], [5.325, 1.777, 24.349], [7.08, 9.562, 21.018], [8.824, 1.778, 24.351], [5.324, 7.027, 24.352], [7.073, 5.881, 24.776], [0.519, 6.032, 16.65], [6.85, 0.16, 19.267], [7.42, 1.832, 20.184], [0.075, 0.63, 24.776], [1.826, 1.779, 24.349], [10.21, 9.61, 21.027], [1.818, 9.089, 19.304], [1.919, 7.608, 20.649], [7.073, 4.443, 23.251], [10.372, 1.832, 20.521], [0.076, 4.443, 23.25], [9.378, 6.934, 18.657], [7.332, 0.549, 14.936], [7.088, 4.176, 21.185], [8.891, 7.928, 20.674], [1.827, 5.557, 22.959], [0.296, 5.018, 18.283], [3.57, 8.321, 24.721], [8.824, 3.032, 22.767], [3.541, 5.118, 19.06], [10.291, 1.032, 17.913], [5.231, 4.086, 19.022], [1.127, 1.22, 15.81], [9.982, 7.606, 14.623], [8.495, 9.15, 18.684], [3.734, 5.646, 17.14], [0.032, 1.899, 16.688], [9.228, 1.731, 15.82], [8.092, 5.874, 14.758], [8.354, 10.232, 13.252], [3.534, 0.922, 15.084], [5.41, 6.339, 15.336], [2.861, 0.333, 17.474], [7.609, 1.571, 16.012], [1.712, 6.244, 19.2], [2.532, 0.328, 15.956], [6.301, 4.488, 14.351], [9.171, 8.113, 17.699], [7.797, 3.98, 12.261], [4.023, 5.747, 15.602], [7.71, 8.292, 14.052], [0.315, 3.339, 16.905], [4.104, 4.378, 14.92], [2.852, 6.639, 15.071], [7.304, 1.02, 17.404], [8.476, 7.309, 14.902]]}, "structure_after_r2SCAN": {"cell_angstrom": [10.5, 10.5, 30.0], "elements": "Si O O O O O O O O O Si Si O Si O O O O O Si O O Si Si Si O O Si O O O O O Si Si Si Si O O O Si O Si O O Si O Si O O O O O O O Si Si O O Si O Si Si O O Si O O O O O Si Hf Hf O Hf Hf O O O Hf O Hf O O O O O O O O O O O Hf Hf O O O O O O O O O O O Hf O O O Hf O Hf Hf O Hf O O Hf O Hf Hf O O Hf O O Hf O O Hf Hf O Hf O O O Hf O Hf O O Hf O O O O O O P O O Dy O O O P O P Dy P O P O O O O O P", "tags": "01001000000011111010000110011010001111010101011010101011001001100001111011121212221222222221112211222112122112121211121212221112211121211112122111111111111111111111111111", "positions_angstrom": [[1.001, 0.464, 6.217], [0.866, 9.342, 9.934], [0.733, 9.462, 5.591], [10.414, 1.648, 5.876], [2.798, 9.055, 11.836], [9.079, 9.995, 8.555], [3.467, 5.588, 7.43], [7.79, 6.24, 5.229], [2.524, 7.428, 5.604], [0.857, 7.606, 7.542], [3.625, 1.691, 6.681], [9.263, 5.832, 5.812], [7.216, 0.579, 11.793], [4.29, 9.631, 11.59], [6.04, 2.603, 12.457], [9.222, 1.813, 12.366], [7.126, 6.428, 11.616], [1.061, 4.887, 7.779], [0.477, 10.478, 12.225], [0.24, 6.236, 8.172], [2.949, 3.075, 7.168], [9.174, 3.035, 7.909], [0.988, 7.881, 5.94], [8.154, 5.198, 11.284], [2.289, 3.825, 11.199], [4.939, 6.402, 5.281], [7.831, 2.153, 5.851], [0.096, 1.511, 11.573], [0.306, 6.444, 9.74], [4.55, 7.909, 7.362], [4.899, 1.899, 10.117], [6.599, 3.22, 7.909], [0.977, 0.293, 7.823], [2.572, 4.368, 8.042], [7.581, 2.188, 11.726], [0.05, 10.436, 9.061], [0.486, 6.273, 11.326], [7.534, 8.812, 10.377], [10.41, 6.859, 5.22], [5.424, 8.51, 11.985], [3.802, 6.824, 6.396], [7.776, 2.361, 10.111], [9.294, 2.764, 6.285], [8.083, 4.818, 9.691], [5.089, 1.95, 6.013], [6.418, 7.726, 10.949], [2.66, 3.999, 9.619], [7.906, 3.385, 8.886], [1.155, 2.71, 11.587], [3.947, 0.714, 7.915], [4.266, 0.597, 12.263], [9.305, 6.053, 7.436], [10.358, 1.22, 10.011], [6.349, 5.993, 7.391], [1.726, 5.282, 11.685], [4.69, 2.07, 11.74], [7.565, 9.588, 8.885], [6.233, 4.165, 5.454], [0.624, 7.762, 11.967], [6.339, 5.727, 5.785], [6.504, 0.295, 8.659], [4.976, 0.596, 9.151], [1.246, 9.172, 11.491], [2.498, 0.951, 5.77], [7.126, 8.416, 7.866], [6.422, 2.822, 6.322], [9.533, 4.225, 5.56], [9.602, 5.662, 11.81], [5.612, 7.158, 9.665], [3.602, 3.262, 11.938], [4.479, 9.808, 9.988], [5.906, 7.376, 8.097], [2.204, 2.449, 20.448], [1.066, -0.328, 19.293], [2.545, 8.973, 15.37], [9.391, 6.53, 24.104], [6.109, 2.551, 20.297], [2.387, 7.784, 22.52], [4.244, 8.817, 20.879], [2.39, -0.191, 22.714], [4.14, 9.196, 23.003], [5.89, 7.784, 22.522], [9.401, 2.782, 20.336], [0.643, 5.38, 24.527], [4.14, 2.573, 24.475], [9.39, 5.057, 22.718], [0.64, 7.82, 24.476], [5.888, 2.533, 22.518], [7.636, 2.572, 24.474], [7.639, 7.822, 24.479], [4.141, 0.133, 24.528], [0.591, 6.538, 20.85], [4.108, 3.422, 20.78], [10.991, 8.261, 16.956], [4.14, 3.945, 23.003], [0.64, 9.195, 23.006], [9.647, 3.721, 18.676], [2.79, 0.566, 19.915], [0.641, 2.572, 24.472], [7.639, 0.133, 24.533], [2.39, 2.535, 22.518], [5.906, 8.696, 18.756], [0.708, 3.743, 20.913], [4.141, 5.382, 24.53], [7.632, 2.639, 15.689], [9.389, 7.784, 22.522], [5.892, -0.192, 22.714], [1.646, 7.14, 15.512], [2.477, 3.282, 18.637], [5.889, 5.059, 22.715], [4.462, 6.235, 20.128], [7.64, 9.195, 23.008], [5.59, 0.695, 19.435], [2.392, 6.529, 24.102], [4.156, 9.784, 19.072], [7.69, 6.493, 20.397], [6.039, 7.501, 20.459], [9.389, -0.192, 22.719], [8.708, 7.44, 16.302], [5.891, 1.28, 24.102], [7.627, 9.084, 20.792], [9.39, 1.28, 24.103], [5.89, 6.53, 24.104], [7.638, 5.383, 24.528], [1.065, 5.595, 16.463], [7.383, -0.303, 19.056], [7.954, 1.36, 19.958], [0.641, 0.132, 24.529], [2.391, 1.282, 24.101], [10.802, 9.128, 20.767], [2.395, 8.562, 19.077], [2.445, 7.107, 20.431], [7.639, 3.946, 23.003], [10.922, 1.343, 20.204], [0.641, 3.945, 23.002], [9.876, 6.498, 18.416], [7.583, 0.319, 14.738], [7.643, 3.699, 20.933], [9.436, 7.457, 20.444], [2.393, 5.06, 22.712], [0.827, 4.514, 18.05], [4.136, 7.823, 24.473], [9.389, 2.534, 22.52], [4.061, 4.64, 18.85], [10.794, 0.566, 17.642], [5.759, 3.625, 18.751], [1.624, 0.78, 15.529], [10.449, 7.148, 14.465], [9.059, 8.748, 18.492], [4.168, 5.367, 16.978], [0.502, 1.414, 16.406], [9.694, 1.171, 15.531], [8.45, 5.598, 14.583], [8.509, 10.049, 13.015], [4.106, 0.473, 15.042], [5.817, 6.015, 15.158], [3.183, -0.121, 17.334], [8.078, 1.212, 15.848], [2.217, 5.706, 19.034], [3.008, -0.12, 15.79], [6.741, 4.142, 14.341], [9.693, 7.705, 17.501], [7.869, 3.899, 12.203], [4.454, 5.387, 15.445], [8.231, 8.05, 13.886], [0.722, 2.868, 16.608], [4.572, 3.976, 14.87], [3.29, 6.203, 14.814], [7.834, 0.587, 17.213], [8.929, 7.002, 14.717]]}, "notes_on_the_results": {"known_limit": "Where our DFT code holds a lanthanide's 4f shell in the core, it uses pslibrary's PAW files with an added f projector. That projector was set by agreement with VASP, so a repeat in VASP isn't wholly independent. "}, "run_times": ["melt and quench of 2 cells with the learned potential PET-MAD, 64 runs (170 atoms): 3,767 to 6,128 s each on 4 vCPUs (AMD EPYC).", "r²SCAN relaxation in our DFT code, 128 runs (170 atoms): 126 to 942 s each on 16 vCPUs (AMD EPYC, Intel Xeon).", "HSE06 single point in our DFT code, 4 runs (170 atoms): 458 to 932 s each on 16 vCPUs (AMD EPYC, Intel Xeon)."]}